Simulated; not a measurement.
{"formula": "Hf2Cr4Ge3C3", "space_group": "C2/c", "property": "electric field gradients and quadrupole couplings", "method": {"name": "r²SCAN", "program": "dft", "known_error": "In our tests on 74 crystals, none a known magnet or with a U, 83 quadrupole couplings lay typically 10% from the measured ones, but small ones can be far off, and in four salts with nearly degenerate d orbitals Fe's Mössbauer splittings were mostly 1.6 to 3 times too large."}, "notes": ["The gradients are for atoms at rest. Vzz is the tensor's principal value of largest size. A coupling is the size of eQVzz/h, for the isotope's tabulated quadrupole moment Q (Stone, IAEA, INDC(NDS)-0833, 2021). A site's number counts its element's sites in the structure's order.", "Spin–orbit coupling is left out, which can move the gradients at and beside Hf. In our tests it moved some heavy elements' by next to nothing, and Bi's in Bi₂Se₃ by over half.", "The gradients are those of the magnetic state, whose order, uneven filling of the orbitals or slight distortion can give a site a gradient or an asymmetry that the structure's symmetry forbids. Where it makes a site's atoms differ, the largest is given. An NQR line leaves out the hyperfine field of that order, which would split it.", "The remaining notes are on the crystal's structure and ground state.", "r²SCAN puts the magnetic metals Cr, Fe and Co too low in energy beside many of their compounds, so one that has been made can seem unstable, most of all where that element is among its competing phases.", "r²SCAN can give a metal moments that are too large, or that the real one lacks, and can choose the wrong order."], "caution": "Some of these results are doubtful; see the notes after them.", "values": {"sites": {"Hf": {"Vzz_1e21_V_per_m2": -11.5, "asymmetry": 0.23, "isotope": "177Hf", "quadrupole_coupling_size_MHz": 935, "highest_NQR_line_MHz": 199}, "Cr1": {"Vzz_1e21_V_per_m2": 1.48, "asymmetry": 0.92, "Vzz_axis": "at 85° to its shortest bond (to C)", "isotope": "53Cr", "quadrupole_coupling_size_MHz": 5.35, "highest_NQR_line_MHz": 3.03}, "Cr2": {"Vzz_1e21_V_per_m2": 1.46, "asymmetry": 0.94, "Vzz_axis": "at 85° to its shortest bond (to C)", "isotope": "53Cr", "quadrupole_coupling_size_MHz": 5.3, "highest_NQR_line_MHz": 3.01}, "Ge1": {"Vzz_1e21_V_per_m2": -14.0, "asymmetry": 0.29, "isotope": "73Ge", "quadrupole_coupling_size_MHz": 66.3, "highest_NQR_line_MHz": 11.0}, "Ge2": {"Vzz_1e21_V_per_m2": -13.9, "asymmetry": 0.31, "isotope": "73Ge", "quadrupole_coupling_size_MHz": 65.7, "highest_NQR_line_MHz": 10.9}, "C1": {"Vzz_1e21_V_per_m2": -0.59, "asymmetry": 0.45}, "C2": {"Vzz_1e21_V_per_m2": 0.44, "asymmetry": 0.77}}}, "structure": {"cell": {"a": 9.219, "b": 5.32, "c": 12.874, "beta": 103.79}, "sites": [["Hf", "8f", 0.0464, 0.0818, 0.8933], ["Cr", "8f", 0.1107, 0.4141, 0.0819], ["Cr", "8f", 0.2239, 0.4181, 0.4181], ["Ge", "4e", 0, 0.5113, 0.25], ["Ge", "8f", 0.2028, 0.1187, 0.2498], ["C", "4c", 0.25, 0.25, 0], ["C", "8f", 0.0854, 0.2561, 0.5]], "relaxed_in": "r²SCAN", "starting_structure": "a calculated one from the Open Quantum Materials Database"}, "ground_state": {"method": "r²SCAN", "program": "dft", "energy_above_hull_meV_per_atom": 47, "magnetic_order": "antiferromagnetic"}, "notes_on_the_results": {"notes": ["By Löwdin's projections, Cr1's d orbitals hold 5.05 electrons, and dxy + dx²−y² − (dxz + dyz)/2 − dz² is +0.10, with z along the axis of Vzz; Cr2's d orbitals hold 5.05 electrons, and dxy + dx²−y² − (dxz + dyz)/2 − dz² is +0.10, with z along the axis of Vzz. These counts move charge from anions to cations, so they compare only between sites with like neighbours, and to about 0.03 electron. A positive imbalance makes Vzz more positive, but uneven p orbitals, which aren't counted, often outweigh it.", "At Hf, Ge1, Ge2, C1 and C2, a coarser mesh of k-points may change the gradient by up to a quarter, or by 0.04 × 10²¹ V/m² where it is small.", "Where the asymmetry is near 1, Vzz's sign and axis say little."]}, "run_times": {"this_property": ["r²SCAN single point with electric field gradients, 2 runs (24 atoms, spin-polarised): 6.1 min (288 k-points) and 9.4 min (720 k-points) on 16 vCPUs (Intel Xeon).", "r²SCAN single point (24 atoms, 288 k-points, spin-polarised): 7.4 min on 16 vCPUs (Intel Xeon).", "Together these used 6.1 vCPU-hours."]}}